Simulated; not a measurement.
{"material": "amorphous Hf₇₈W₂₂ oxide", "nominal_atomic_percent": {"Hf": 24.22, "O": 68.94, "W": 6.83}, "how_its_cells_were_made": "The learned potential PET-MAD-S 1.6 cooled 6 melts of about 102 atoms (starting temperature 4200 to 4500 K) at 92 to 99 K/ps, with its pressure corrected to DFT's, to 45% of their starting temperature, and then to 300 K in a few ps. VASP, in r²SCAN+rVV10 without spin, then relaxed each glass's atoms and volume at 0 K. Springs kept the hot anions from pairing. So fast a quench leaves more disorder than a real glass has, and the composition may really crystallise or unmix.", "cell": "Number 1 of 6. One cell's values scatter about the glass's.", "atoms_in_the_cell": {"Hf": 24, "O": 69, "W": 7}, "structure": {"method": "A learned potential's quench, last relaxed in r²SCAN+rVV10 by our DFT code.", "cubic_cell_side_angstrom": 10.93, "positions_angstrom": {"Hf": [[5.78, 8.67, 6.18], [0.85, 8.56, 2.28], [2.78, 7.37, 7.62], [7.34, 8.12, 2.69], [7.69, 4.21, 2.81], [9.38, 0.43, 2.58], [2.54, 4.57, 9.71], [1.17, 2.57, 4.4], [3.91, 3.45, 2.43], [9.46, 6.52, 0.93], [3.66, 2.62, 7.41], [4.35, 9.07, 9.75], [6.44, 0.95, 7.73], [0.57, 4.94, 6.9], [0.35, 3.39, 1.3], [4.05, 0.86, 4.65], [0.42, 8.06, 9.47], [4.69, 1.38, 10.17], [4.1, 8.68, 3.45], [7.78, 9.97, 10.84], [2.67, 0.28, 1.62], [0.2, 0.65, 10.36], [6.17, 1.03, 2.09], [2.21, 6.05, 4.14]], "O": [[4.19, 9.82, 5.23], [10.01, 6.2, 6.18], [0.18, 1.21, 8.3], [6.5, 0.79, 0.12], [10.5, 2.88, 5.8], [9.37, 4.36, 1.18], [3.57, 5.89, 8.74], [8.18, 1.92, 7.21], [6.55, 5.28, 4.35], [7.9, 10.74, 8.89], [3.25, 2.7, 9.57], [9.97, 9.92, 6.8], [7.81, 6.21, 2.13], [8.5, 8.33, 0.97], [5.14, 10.82, 8.84], [0.86, 4.68, 10.79], [0.93, 0.65, 5.57], [6.16, 8.67, 4.22], [4.1, 7.39, 0.11], [10.09, 4.07, 8.17], [1.11, 10.17, 0.88], [10.22, 2.54, 10.54], [1.63, 9.12, 7.02], [10.73, 6.58, 2.53], [9.37, 5.94, 9.97], [5.75, 6.63, 6.57], [7.83, 2.15, 2.34], [7.79, 3.19, 4.74], [4.47, 8.52, 7.78], [2.86, 2.39, 5.52], [7.77, 7.97, 6.94], [2.63, 7.34, 2.63], [4.67, 10.62, 2.72], [0.57, 10.01, 9.13], [4.37, 1.9, 1.18], [2.66, 1.62, 3.2], [9.31, 4.97, 3.86], [4.03, 7.12, 4.86], [7.0, 10.23, 6.62], [9.5, 0.18, 0.51], [8.85, 0.65, 4.64], [0.89, 4.59, 4.82], [3.69, 4.73, 0.63], [5.46, 7.39, 2.22], [5.11, 1.34, 6.28], [2.71, 0.71, 7.6], [2.36, 9.77, 3.06], [0.2, 7.73, 0.43], [5.46, 2.44, 8.59], [2.25, 6.04, 6.19], [6.17, 8.95, 10.56], [0.69, 7.51, 4.48], [1.48, 1.76, 0.66], [2.01, 3.83, 7.78], [3.87, 4.8, 3.99], [1.84, 3.94, 2.61], [6.3, 5.91, 10.61], [2.42, 8.28, 9.45], [3.62, 10.65, 10.84], [8.69, 7.77, 4.2], [4.8, 4.1, 6.44], [10.3, 9.71, 2.95], [7.77, 3.59, 9.64], [9.23, 8.65, 9.23], [10.7, 2.03, 2.91], [0.88, 6.45, 8.31], [5.75, 4.44, 2.01], [5.22, 2.17, 3.58], [7.48, 10.32, 2.2]], "W": [[9.39, 4.08, 9.81], [9.98, 6.56, 4.42], [1.1, 10.89, 7.25], [5.13, 5.47, 5.36], [8.55, 9.38, 7.67], [5.07, 6.08, 0.82], [8.88, 2.14, 5.61]]}}, "density": {"method": "The volume that VASP's r²SCAN+rVV10 gave after the learned potential's quench.", "known_error": "It was 4% from the measured density (root mean square) in 45 oxide glasses and dense films.", "g_per_cm3": 8.49}, "thermal_conductivity": {"method": "Calculated by the harmonic theory of Allen and Feldman, in r²SCAN+rVV10 without spin, by our plane-wave PAW DFT code. That relaxed the cell's atoms again at its volume, to 0.003 eV/Å, and found its force constants by perturbation theory, at 500 eV and Γ. They were interpolated to 4×4×4 wavevectors, with the long-ranged forces of the Born charges. A mode's diffusivity sums its couplings to the others by the heat flux, and we gave that sum's delta function a Gaussian's standard deviation of 1.1 meV, which is four spacings of the lower half of the modes. The modes have Bose–Einstein statistics, and the structure is frozen at every temperature. Anharmonicity, the long free paths of sound waves, any electrons' heat and a film's interfaces are left out.", "known_error": "It usually reads low, and it failed its check on films. For about 55 bulk oxide glasses at room temperature, it gave a median 0.8 of the measured value, and 0.65 to 1.1 for eight in ten. About a quarter of those were measured as diffusivities, which we multiplied by our own heat capacities. For 19 oxide and nitride films the median was 0.8 too, but that range was 0.5 to 1.6, and it predicted the changes between one laboratory's films no better than assuming none. In–Zn and In–Ga–Zn oxides read 0.45 to 0.75, and no oxide of Hf or Zr could be checked. Other temperatures are nearly unchecked, and the cold values can be much lower still, as Si₃N₄'s was at 100 K.", "at_300_k_w_per_m_k": 0.708, "along_x_y_and_z_at_300_k_w_per_m_k": [0.671, 0.754, 0.7], "by_temperature_w_per_m_k": {"100 K": 0.362, "150 K": 0.488, "200 K": 0.584, "250 K": 0.655, "300 K": 0.708, "400 K": 0.776, "500 K": 0.816, "600 K": 0.839}}, "dielectric_response": {"method": "Perturbation theory in r²SCAN+rVV10 by our DFT code, on a shifted 2×2×2 mesh, with the ions' part from the harmonic modes at Γ. One soft mode can dominate that part in a cell.", "known_error": "These weren't themselves checked against measurements. In 356 oxide cells both constants were a median 2% above those of a method in VASP, whose static constant erred by about 25% against measured oxides. That one was 1.6 to 1.8 times too high for five of nine films with much La or Zr, and only 0.4 to 0.6 of the four highest measured constants, those of Nb₂O₅, SrTa₂O₆, LaLuO₃ and a bismuth borate.", "electronic_dielectric_constant": 4.19, "static_dielectric_constant": 16.5, "mean_born_charges_e": {"Hf": 5.13, "O": -2.31, "W": 5.15}}, "run_times": ["r²SCAN+rVV10 relaxation, perturbation theory with a field and Allen–Feldman sums in our DFT code (100 atoms): 772 s on 16 vCPUs (AMD EPYC)."]}